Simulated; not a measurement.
{"step": "TaF5* → TaF4* + F*", "covered_by": "F*, 21 in the cell, or 15.1 a nm²", "face": "Al₃Ta(110)", "about": "Part of a network of reactions for the thermal atomic layer deposition of Al3Ta on itself. The slab was cut from the crystal at rev-vdW-DF2's lattice (a = 3.846, c = 8.550 Å), and is 8.1 Å thick, with its lowest 57% of atoms held and Al outermost. In rev-vdW-DF2 it had the lowest surface energy of 23 endings of 9 low-index faces that aren't polar, each in its smallest cell, at chemical potentials midway between those of the film's equilibria with its two neighbouring solids. In rev-vdW-DF2's tests of this slab with Cl, CO and an adatom, a finer k-mesh than the energies' moved an energy of adsorption by up to 0.01 eV (0.7%), a wider cell (where the site was the same) by 0.01 eV (0.6%), and more held layers by 0.04 eV (2.3%), where the percentages are of those energies' mean size.", "method": "Plane-wave PAW DFT in our DFT code. rev-vdW-DF2 made the structures and vibrations, from starts that learned potentials proposed, and r²SCAN+rVV10, optB88-vdW and RPBE are single points on those structures. optB88-vdW is close kin to rev-vdW-DF2, so their agreement shows little. RPBE has no dispersion, so it binds large fragments too weakly, to the slab and to each other. A star marks what is adsorbed. Energies are electronic, with no zero-point energy unless they say so. PET-MAD ran with D3 dispersion. The slab is Al66Ta18, with its lowest 48 atoms held, in a cell of 1.40 nm² by 27.5 Å, with a dipole correction. Its k-mesh is 2×2 shifted for structures and 3×3 for energies, which are extrapolated from a Gaussian smearing of 0.2 eV. Each energy had a search for lower electronic states. rev-vdW-DF2's also tested for a magnet, and the other methods have spin only where it found one. In a bond or a structure the slab's atoms are marked (s) and the layer's (l), and z is from the slab's highest atom under the layer alone. Atoms count as bonded within 1.22 times the sum of their covalent radii plus 0.1 Å, and hollows of different stacking aren't told apart. Wavenumbers are with the slab held still, so by the reduced mass the stretch of a bond to one of its atoms is too low, by up to about half where that atom is much the lighter. The layer is held still too, so the stretch of a heavy atom's bond to one of its light atoms can be several times too low. The layer's copies are spectators, and whatever the equation names is added to them. Every structure has that same count, which stay whole on the slab but are arranged anew, and its energy is taken against the layer alone, as its own search arranged it, which needn't be the lowest way. What is added can squeeze the spectators into the rest of a small cell, which can cost more than on a wide face at this coverage. Only a metal atom that is added, bare or in a complex, may bond to spectators, and not if one of its ligands is their like. Any other bond to one counts as another species, and so as another step. Whether such a layer would form, or last at a process's temperature, isn't tested here. Each reactant and product is at its lowest found, in a cell of its own with the whole layer. But TaF5* was sought by landing the free molecule, so a lower form may lie behind a barrier. A path may pass through such a form, and the values still count from the given one.", "the_layer_alone_in_rev-vdW-DF2": {"copies_by_their_bonds": {"F to 2 Al": 15, "F to 1 Al and 1 Ta": 3, "F to 1 Al": 2, "F to 2 Al and 1 Ta": 1}, "copies_under_a_slab_atom": 1, "it_rebuilds_the_face": "It moves atoms of the slab by up to about 1.6 Å."}, "search": "The learned potential PET-MAD began 36 scans and 80 guesses with the bonds half made, tried tops in 64 further arrangements of the spectators, and refined the lowest.", "known_errors": ["Against 15 barriers of small molecules on Ru, Rh, Ir and NiAl, derived from measurements (three are those of functionals that match molecular beams, one of them RPBE), the mean absolute error was 0.41 eV (46% of the mean size) in rev-vdW-DF2, 0.50 (55%) in r²SCAN+rVV10, 0.35 (39%) in optB88-vdW and 0.16 (18%) in RPBE. On average rev-vdW-DF2 put the 7 from the gas 0.56 eV (77%) too low, the 5 splittings on the surface 0.29 eV (31%) too low and the 3 recombinations 0.28 eV (22%) too high. In rev-vdW-DF2, 29 differences between them of over 0.2 eV (0.87 on average) were 58% off, and 86% had the right sign. So rev-vdW-DF2 missed our pass mark (0.2 eV and 25%, with differences under 50% off and 85% right in sign). RPBE met it. Trends between faces are barely tested. No measured case had a halogen, a precursor or a large ligand, or was on Mo or a silicide.", "In all 26 whole reactions that were checked against tabulated enthalpies (of metal halides, carbonyls and RuO₄), all four methods put the way from the gaseous precursor to the film too far uphill, by a mean 1.6 to 1.9 eV a molecule (47% to 57% of the mean size). Their spread doesn't show this error, and how it's shared among the steps is unknown.", "That check is of clean faces. Among spectators only two values were checked, water's binding among O on Ru and CO's barrier to burning among O on Rh (with 0.44 of a layer, against the measured 0.5), and the mean absolute error was 0.18 eV (20% of the mean size) in rev-vdW-DF2, 0.33 (37%) in r²SCAN+rVV10, 0.18 (21%) in optB88-vdW and 0.27 (30%) in RPBE. These are too few for a pass.", "A lower arrangement may exist. A fragment that is no step's reactant has seldom had such a start.", "Of 161 random states and tops on covered faces, a search twice as long from another seed found one lower by over 0.1 eV for 29 (18%), by 1.12 eV at most, and only a higher one for 25. It found one for 1 of the 2 that had none.", "In 14 random cases with no spin in the narrower cells, VASP's r²SCAN+rVV10 gave the saddles' heights over their two ends within 0.008 eV of this program's on average (1.0% of their mean size), and 0.04 eV at worst."], "outcome": "Its barrier is unknown, which doesn't show that the step is slow. The search with the potential found no path from these reactants to these products. That may mean that the layer leaves it no room or reacts with it, or only that the search failed.", "notes": ["TaF5* is bound differently on the clean face (Ta to 4 Al and 1 Ta; F to 1 Al (×4)), so the two faces' values are of unlike states."], "doubts": ["Some of these results are doubtful; see the notes after them."], "notes_on_the_results": {"doubts": ["TaF5*, with the layer, moves an atom of the slab by about 1.61 Å, so it doesn't simply lie on the face as that was cut.", "In rev-vdW-DF2 3 of 6 starts of TaF5* didn't stay as they were. The lowest of those moved an atom of the surface by 2.4 Å, 0.99 eV below the given state, which may be short-lived."]}, "run_times": ["a search for a fragment's layers with the learned potential PET-MAD (114 atoms): 6,255 s on 16 vCPUs (AMD EPYC).", "anneals by molecular dynamics, and relaxations with a learned potential, and not DFT (105 atoms): 99 s on one shared H100.", "relaxations with a learned potential, and not DFT (105 atoms): 2 s on one shared H100.", "rev-vdW-DF2 relaxation of a slab in our DFT code, 4 runs (105 atoms): 83 to 172 s each on 16 vCPUs (AMD EPYC).", "rev-vdW-DF2 single point on a slab in our DFT code, with a search for lower electronic states (105 atoms): 417 s on 16 vCPUs (AMD EPYC).", "a search for a fragment's poses with the learned potential PET-MAD (90 atoms): 678 s on 16 vCPUs (AMD EPYC).", "a search for a step's saddles with the learned potential PET-MAD, 2 runs (90 to 111 atoms): 815 to 3,607 s each on 16 vCPUs (Intel Xeon).", "a search for a fragment's poses among spectators with the learned potential PET-MAD (111 atoms): 1,069 s on 16 vCPUs (AMD EPYC)."]}